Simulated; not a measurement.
{"formula": "Mg7Ag2Au2", "space_group": "Imm2", "property": "plasma frequency and Fermi velocity", "method": {"name": "r²SCAN", "program": "The DFT code and BoltzTraP2 26.3.1", "known_error": "In our tests on 28 metals, its plasma frequencies missed the measured ones by 13% in the median and were mostly too high, most of all in the magnets Fe and FeSn, at 1.7 and 2.6 times the measured."}, "notes": ["BoltzTraP2 interpolated the bands from 2887 irreducible k-points. The sums over the Fermi surface are at 300 K, without spin–orbit coupling. The plasma frequency is Drude's, unscreened. All electrons are taken to have one mean free path λ, which isn't calculated. Correlations that make electrons heavier are left out."], "structure": {"cell": {"a": 4.505, "b": 12.393, "c": 7.522}, "sites": [["Mg", "2a", 0, 0, 0], ["Mg", "4d", 0, 0.1393, 0.3455], ["Mg", "4d", 0, 0.3346, 0.5741], ["Mg", "4d", 0, 0.3588, 0.1522], ["Ag", "2a", 0, 0, 0.6323], ["Ag", "2b", 0, 0.5, 0.8342], ["Au", "4d", 0, 0.2057, 0.8711]], "relaxed_in": "r²SCAN", "starting_structure": "a calculated one from the Alexandria database"}, "values": {"plasma_frequency_eV": 5.83, "rms_fermi_velocity_1e5_m_per_s": 8.9, "resistivity_times_mean_free_path_1e-16_ohm_m2": 13.8, "lowest_plasma_frequency_eV": 5.25, "highest_plasma_frequency_eV": 6.66, "resistivity_times_mean_free_path_along_best_axis_1e-16_ohm_m2": 11.6, "resistivity_times_mean_free_path_along_worst_axis_1e-16_ohm_m2": 16.6}, "ground_state": {"method": "r²SCAN", "program": "dft", "energy_above_hull_meV_per_atom": 25, "magnetic_order": "none"}, "notes_on_the_results": {"notes": ["The plasma frequency is 6.66 eV along a, 5.47 along c and 5.25 along b, with a root mean square of 5.83. On their own k-mesh, these sums have 0.31 states per eV and atom at the Fermi level.", "The resistivity times λ is 11.6 × 10⁻¹⁶ Ω m² along a, 14.3 along c and 16.6 along b, with a harmonic mean of 13.8."]}, "run_times": {"this_property": ["r²SCAN single point with band energies, 11 runs (11 atoms, 240 k-points): from 14 s (bands at 65 k-points) to 50 s (bands at 1,151 k-points) on 16 vCPUs (AMD EPYC), summing to 6.0 min.", "BoltzTraP2, band interpolation and Boltzmann transport, 5 runs (11 atoms, 6 bands): from 11 s (65 irreducible k-points) to 70 s (2,887 irreducible k-points) on 4 vCPUs (AMD EPYC), summing to 2.1 min.", "Together these used 1.7 vCPU-hours."]}}